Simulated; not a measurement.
{"formula": "ScAsS3", "space_group": "Pnma", "property": "point defect", "of": {"defect": "As on Sc's site"}, "method": {"name": "r²SCAN+rVV10 supercell at one k-point, searched from several starting structures in PBEsol, corrected for its size, and set against HSE06's band edges", "program": "VASP 6.6.1, with our DFT code for the band edges and the permittivity, and pydefect 0.10.1 for the correction"}, "notes": ["Charges from +2 to 0 were calculated, in a supercell of 60 atoms whose images lie 9.5 Å apart. There, at one mean-value k-point, away from Γ, VASP relaxed ten defect structures with PBEsol, and then, with r²SCAN+rVV10, the best at each charge that the defect held. A relaxation stops, often at its first step in the second functional, once it is predicted to gain under 4 meV more in the first or 8 meV in the second, and that gain is counted. One that runs out of steps may have up to 50 meV left. The size correction (after Kumagai and Oba) uses a static permittivity of 14 to 21 by axis.", "Only the nearest neighbours are listed, so longer bonds may be left out."], "caution": "Some of these results are doubtful; see the notes after them.", "structure": {"cell": {"a": 9.532, "b": 3.614, "c": 12.889}, "sites": [["Sc", "4c", 0.1503, 0.25, 0.0364], ["As", "4c", 0.0607, 0.25, 0.639], ["S", "4c", 0.1624, 0.25, 0.478], ["S", "4c", 0.304, 0.25, 0.2062], ["S", "4c", 0.4926, 0.25, 0.6183]], "relaxed_in": "r²SCAN+rVV10", "starting_structure": "a calculated one from the Alexandria database"}, "values": {"host_band_gap_eV": 1.59, "stable_charges": [0], "further_charges_may_be_stable": true, "transition_levels": [], "formation_energy_with_fermi_level_at_valence_band_top_eV": {"0": -0.13}, "formation_energy_with_fermi_level_in_mid_gap_eV": -0.13}, "ground_state": {"method": "r²SCAN+rVV10", "program": "our DFT code", "energy_above_hull_meV_per_atom": 48, "magnetic_order": "none"}, "notes_on_the_results": {"notes": ["Its formation energy is below zero at every Fermi level, so either the crystal takes up this defect in bulk, or a competing phase that would limit it isn't listed.", "Aligned by the mean electrostatic potential, HSE06's valence-band top lies 0.30 eV below r²SCAN+rVV10's, and its conduction-band bottom 0.26 eV above r²SCAN+rVV10's, whose gap is 1.03 eV with the supercell's settings. Unless it is said below, a deep level stays put while those edges move, so its depth changes by that edge's shift.", "The defect is neutral at every Fermi level, with no level in the gap.", "At a charge of 0, it has 4 S at 2.32 to 2.71 Å, where Sc had 6 S at 2.50 to 2.65 Å (of which 2 S are now 2.90 Å away).", "These energies put the crystal 48 meV per atom above its competing phases of other formulas, so it is taken as level with them, which narrows the chemical potentials' range or fixes them.", "No run was made at a negative charge, since the search stops where PBEsol shows no level of the defect's own for more electrons, so such a state isn't ruled out.", "The remaining notes are on the crystal's structure and ground state.", "At its size, the gap in r²SCAN+rVV10 is typically 20 to 40% too narrow, by our tests, and can be under half the real one."], "on_the_method": {"known_error": "This sort of defect wasn't checked systematically, but donors' levels deeper than 0.1 eV were 0.4 eV from measured ones on average, and anion vacancies' 0.6 eV; formation energies were 0.5 eV off for Schottky and Frenkel pairs, nearly all in halides, and a like calculation of neutral oxygen vacancies was 0.8 eV off."}}, "run_times": {"this_property": ["Our DFT code, r²SCAN single point, 2 runs (20 atoms): 14 s (20 k-points) and 29 s (84 k-points) on 4 vCPUs (AMD EPYC).", "Our DFT code, r²SCAN single point with band energies (20 atoms, 20 k-points, bands at 66 k-points): 11 s on 16 vCPUs (AMD EPYC).", "Our DFT code, r²SCAN single point with band energies, 5 runs (20 atoms): from 13 s (20 k-points, bands at 5 k-points) to 19 s (20 k-points, bands at 14 k-points) on 4 vCPUs (AMD EPYC), summing to 83 s.", "Our DFT code, HSE06 single point with band energies (20 atoms, 48 k-points, bands at 2 k-points): 2.0 min on 32 vCPUs (AMD EPYC).", "Our DFT code, r²SCAN DFPT Γ-point phonons, permittivity and Born charges with their ground state (20 atoms, 60 k-points, further k-points of its own for the field's response): 2.6 min on 16 vCPUs (AMD EPYC).", "pydefect, finite-size charge corrections, 5 runs: 2 to 3 s each on 4 vCPUs (Intel Xeon), summing to 11 s.", "Its runs, timed or not, include those on the perfect crystal, and any on an element, but not those behind its hull of competing phases."]}}